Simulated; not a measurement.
{"formula": "MnRhGa", "space_group": "P6_3/mmc", "property": "magnetocrystalline anisotropy and orbital moments", "method": {"name": "r²SCAN with spin–orbit coupling, in the projected form, by second variation, summed by tetrahedra", "program": "dft", "known_error": "On 20 ferromagnetic metals in our tests, given their measured structures and orders, it had the measured easy direction for 16 and the anisotropy constant within a factor of two for 10, but another order can reverse its sign. r²SCAN has no unique form for spins that can tilt. On 60 random magnets with small cells, in the DFT code but with smearing, older PAW data and coarser k-meshes, the spin–orbit part in its multicollinear form, which we trust less, differed from the projected form's by a median of 21%, and had the other sign for 6. In the projected form, second variation came within 10% of self-consistent runs for 56 of the 58 of those that had both."}, "notes": ["The anisotropy field is 2K/M, the magnetic hardness is √(K/μ₀M²), and the bound on the energy product is for a coercivity as large as that field.", "The anisotropy is for 0 K, and includes the dipolar energy. We haven't tested the orbital moments against measurements.", "The remaining notes are on the crystal's structure and ground state.", "r²SCAN can give a metal moments that are too large, or that the real one lacks, and can choose the wrong order.", "r²SCAN's large moments on Mn made several metals' volumes over 5% too large in our tests."], "caution": "The crystal's structure or ground state is in some doubt; see the notes after the results.", "structure": {"cell": {"a": 4.286, "c": 5.347}, "sites": [["Mn", "2a", 0, 0, 0], ["Rh", "2c", "1/3", "2/3", 0.25], ["Ga", "2d", "1/3", "2/3", 0.75]], "relaxed_in": "r²SCAN", "starting_structure": "a calculated one from the Alexandria database"}, "values": {"anisotropy_constant_MJ_per_m3": 1.0, "anisotropy_energy_meV_per_magnetic_atom": 0.27, "easy_axis": "c", "direction_is_clear_of_the_k_point_error": true, "anisotropy_field_T": 2.4, "magnetic_hardness_parameter": 1.06, "bound_on_the_energy_product_kJ_per_m3": 223, "spin_magnetisation_T": 1.06, "orbital_moments_μB": {"spins along c": {"Mn": 0.012, "Rh": 0.006, "Ga": 0.001}, "spins along a": {"Mn": 0.014, "Rh": 0.006, "Ga": 0.003}}}, "ground_state": {"method": "r²SCAN", "program": "dft", "energy_above_hull_meV_per_atom": 8, "magnetic_order": "ferromagnetic", "kind_of_order_is_decided_in_this_method": false}, "notes_on_the_results": {"notes": ["Spin–orbit coupling is added to the collinear state by second variation. In r²SCAN the spin moments within atomic spheres are Mn 3.82, Rh 0.15, Ga −0.07 μB.", "The easy axis is c. Spins at right angles to it, along a, cost 0.266 meV per magnetic atom more, so K = 1.00 MJ/m³, to within about 0.05 from the k-points and how they are summed.", "In meV per magnetic atom, the energy along a less that along c is made of +0.169 from spin–orbit coupling in second variation with smearing, +0.003 from removing the smearing and +0.094 from the dipolar fields between the atoms (without a sample's shape). Half the change in each element's spin–orbit energy is Mn −0.023, Rh +0.211, Ga −0.026. That splits what two elements cause together equally between them, and would add up to the first part if second order were exact.", "Orbital moments are means over a site's atoms, projected on orthogonalised (Löwdin) atomic orbitals, in second variation, and positive where parallel to the atom's spin.", "The dipolar part is summed over the spin density of the run without spin–orbit coupling. It leaves out each atom's field on itself, taking an atom to be all the points that lie nearest to it.", "In its projected form, r²SCAN sees the spin density only along the direction that is being tested, so a tilt of the spins away from that direction has no exchange field.", "The finest k-mesh has 15,309 points. The directions' energies are summed on it by tetrahedra, which have no smearing but converge more slowly with the k-mesh. The density, the spin and orbital moments and the elements' shares have a Gaussian smearing of 0.1 eV. The PAW data and the cutoff, of 528 eV, are the defaults of the DFT code.", "The remaining notes are on the crystal's structure and ground state.", "The magnetic order is undecided, since the lowest states are too close to rank with confidence."]}, "run_times": {"this_property": ["r²SCAN single point (6 atoms, 567 k-points, spin-polarised): 9 s on 4 vCPUs (Intel Xeon).", "NumPy and SciPy, dipolar sum over the spin density: 2 s on 4 vCPUs (Intel Xeon).", "r²SCAN single point with force-theorem magnetic anisotropy, continued from the converged state, 2 runs (6 atoms, 567 k-points, spin-polarised): 2.4 min (4,536-point k-mesh for the non-self-consistent bands) and 3.0 min (15,309-point k-mesh for the non-self-consistent bands) on 4 vCPUs (Intel Xeon).", "Together these used 22 vCPU-minutes."]}}